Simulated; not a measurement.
{"formula": "Mg7Ag3", "space_group": "C2/m", "property": "orbital make-up of the electronic states", "method": {"name": "r²SCAN, with Löwdin's projections of the states", "program": "our DFT code", "known_error": "In our tests on 61 crystals, our DFT code and VASP agreed within 0.05 eV on a centre and 1 point on a share nine times in ten, but another choice of orbitals often changes a share by 10 to 60% of itself, and typically moves a centre by 0.1 eV, or by 0.3 for an early metal's d and 0.7 for a metal's p."}, "notes": ["Our DFT code projects the states on free atoms' orbitals, made orthogonal by Löwdin's method, and our own script averages over energy, so counts and shares are approximate.", "A shell's centre is the mean energy of the middle 80% of its filled states, over all its element's atoms, and its marks are the means around their 10% and 90% points. Its count includes its share of the bonds, so a formally empty shell has one too.", "Energies are from the Fermi level, and states are counted down to −12 eV. A shell may have gaps between its marks, so its centre is a mean and needn't be a level. Weight in a distant band can pull a mark far out, and the centre too.", "Densities of states are of both spins, and are converged to about 5%, except beside narrow peaks and in dips. Those at the Fermi level are averaged over about 0.1 eV, so beside a steep edge they take in its tail."], "caution": "Some of these results are doubtful; see the notes after them.", "structure": {"cell": {"a": 14.498, "b": 4.734, "c": 5.929, "beta": 105.51}, "sites": [["Mg", "2a", 0, 0, 0], ["Mg", "4i", 0.1991, 0, 0.6955], ["Mg", "4i", 0.3796, 0, 0.0994], ["Mg", "4i", 0.4039, 0, 0.6169], ["Ag", "2c", 0, 0, 0.5], ["Ag", "4i", 0.1945, 0, 0.2099]], "relaxed_in": "r²SCAN", "starting_structure": "a calculated one from the Alexandria database"}, "values": {"filled_shells": {"Ag 4d": {"electrons_per_atom": 9.9, "centre_eV": -5.46, "lower_mark_eV": -5.8, "upper_mark_eV": -5.0}}, "states_at_the_fermi_level_per_eV_per_atom": 0.26, "mean_states_per_eV_per_atom_in_ranges_from_the_fermi_level": {"−1.5 to 0 eV": 0.32, "−0.3 to 0 eV": 0.26, "0 to 0.3 eV": 0.27, "0 to 1.5 eV": 0.3}, "shares_at_the_fermi_level_percent": {"Ag 4d": 2, "the rest": 98}, "states_at_the_fermi_level_per_eV_per_atom_of_its_element": {"Ag 4d": 0.018}}, "ground_state": {"method": "r²SCAN", "program": "our DFT code", "energy_above_hull_meV_per_atom": 22, "magnetic_order": "none"}, "notes_on_the_results": {"notes": ["Within 1.5 eV of the Fermi level the density of states, per eV and atom and averaged over about 0.1 eV, is highest (0.40) at the upper end of that range. Within 1.5 eV of the Fermi level it is lowest (0.25) at −0.05 eV.", "The rest of the states lies in shells that aren't named, such as most elements' outer s, or in no orbital, as between the atoms. At the Fermi level it is so large that the named shells are a poor description. Most metals' empty p shells aren't projected on, so their neighbours' counts and shares take in part of that weight.", "The remaining notes are on the crystal's structure and ground state.", "Learned potentials relaxed some other structures of this formula and put them higher, and DFT didn't calculate them, so one may still be lower."]}, "run_times": {"this_property": ["Our DFT code, r²SCAN single point with density of states (10 atoms, 384 k-points, 2,700-point k-mesh for the density of states): 52 s on 16 vCPUs (AMD EPYC)."]}}